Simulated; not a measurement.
{"formula": "Ti2Ir2BiAs", "space_group": "Pm", "property": "point defect", "of": {"defect": "Si on As's site", "site": ["As", "1a", 0.9938, 0, 0.5134]}, "method": {"name": "HSE06 supercell at one k-point, with the atoms held where r²SCAN left them after a search in PBEsol, and corrected for its size", "program": "VASP 6.6.1, with our DFT code for the band gap and the permittivities, and pydefect 0.10.1 for the correction"}, "notes": ["This method can miss carriers that trap themselves on low-spin Co in its oxides, so it may miss one on Ir here, and a shallow level may in truth be deep.", "Only the nearest neighbours are listed, so longer bonds may be left out.", "A shallow level's depth isn't the hybrid's own, since the model takes its mass and permittivity from the study in r²SCAN.", "The remaining notes are on the crystal's structure and ground state.", "With spin–orbit coupling a gap in r²SCAN is usually too narrow, so it needn't be nearer the real one than the gap without."], "caution": "Some of these results are doubtful; see the notes after them.", "structure": {"cell": {"a": 10.539, "b": 4.289, "c": 10.606, "beta": 109.55}, "sites": [["Ti", "1a", 0, 0, 0], ["Ti", "1a", 0.2403, 0, 0.7553], ["Ti", "1a", 0.489, 0, 0.5099], ["Ti", "1a", 0.748, 0, 0.2739], ["Ti", "1b", 0.1194, 0.5, 0.3985], ["Ti", "1b", 0.3729, 0.5, 0.1353], ["Ti", "1b", 0.6128, 0.5, 0.8787], ["Ti", "1b", 0.8736, 0.5, 0.635], ["Ir", "1a", 0.0018, 0, 0.7563], ["Ir", "1a", 0.238, 0, 0.5174], ["Ir", "1a", 0.5071, 0, 0.2729], ["Ir", "1a", 0.7437, 0, 0.0078], ["Ir", "1b", 0.1239, 0.5, 0.1172], ["Ir", "1b", 0.3595, 0.5, 0.8732], ["Ir", "1b", 0.604, 0.5, 0.6242], ["Ir", "1b", 0.8728, 0.5, 0.4009], ["Bi", "1a", 0.2441, 0, 0.2622], ["Bi", "1a", 0.4926, 0, 0.0118], ["Bi", "1a", 0.7433, 0, 0.7555], ["Bi", "1b", 0.8746, 0.5, 0.1407], ["As", "1a", 0.9938, 0, 0.5134], ["As", "1b", 0.1202, 0.5, 0.8783], ["As", "1b", 0.3651, 0.5, 0.6342], ["As", "1b", 0.6203, 0.5, 0.39]], "relaxed_in": "r²SCAN", "starting_structure": "a calculated one from the Open Quantum Materials Database"}, "values": {"host_band_gap_eV": 1.24, "stable_charges": [0, -1], "transition_levels": [{"charges": "0/-1", "above_valence_band_eV": 0.01, "below_conduction_band_eV": 1.23, "kind": "shallow acceptor"}]}, "ground_state": {"method": "r²SCAN", "program": "our DFT code", "energy_above_hull_meV_per_atom": 69, "magnetic_order": "none"}, "notes_on_the_results": {"notes": ["Charges from +1 to −1 were calculated, in a supercell of 72 atoms whose images lie 10.5 Å apart. There, at one mean-value k-point, away from Γ, VASP relaxed ten defect structures with PBEsol, and then, with r²SCAN, the best at each charge that the defect held. A relaxation stops, often at its first step in the second functional, once it is predicted to gain under 4 meV more in the first or 8 meV in the second, and that gain is counted. One that runs out of steps may have up to 50 meV left. The size correction (after Kumagai and Oba) uses a static permittivity of 27. Of three sites it is on the one that is lowest at a charge of −1, by 0.11 and 0.12 eV in PBEsol. Its other charges were started only there, and on another site its levels may differ. Of the four sites that As has, only three were calculated.", "VASP then ran HSE06 on two of the defect's structures and on the perfect cell, with the atoms held. Those are the states that were stable in r²SCAN or might become so, and the hybrid hasn't tested any other charge. The valence-band top is the perfect cell's highest level, moved by r²SCAN's step from its k-point to the true top, and the gap of 1.2 eV is HSE06's by our DFT code. These values leave out spin–orbit coupling, which narrows the ground state's gap by 0.12 eV.", "As the Fermi level rises through the gap, the defect's charge goes from 0 to −1. (0/−1) is shallow: no deeper state of its hole was found, and a hydrogen-like model with a calculated band mass of 0.58 free-electron masses binds it by roughly 0.011 eV. No positive state was found to be stable in the gap.", "Counting from the valence-band top, the study from r²SCAN's energies, in the same gap, has (0/−1) shallow, about 0.011 eV from the valence-band top by a hydrogen-like model.", "At a charge of −1, it has 4 Ir at 2.51 to 2.54 Å and 6 Ti at 2.93 to 2.96 Å, where As had 4 Ir at 2.55 to 2.58 Å and 6 Ti at 2.96 to 2.99 Å.", "In HSE06 some of the charge is in a band at a charge of 0, so that state is left out.", "These further numbers aren't settled. A state at a charge of 0 isn't counted, since some of the charge is in a band. If it is counted, then by HSE06's own states, at 0 and −1, (0/−1) lies 0.02 eV inside the valence band. The energy of so spread a hole depends on the cell. At its one k-point, the perfect crystal's highest filled level lies 0.24 eV below the valence-band top, and the hole gains up to 0.10 eV by exchange with itself.", "The remaining notes are on the crystal's structure and ground state.", "The ground state's band edges weren't searched for again with spin–orbit coupling, so its gap with that may be too wide.", "Spin–orbit coupling narrows the gap in r²SCAN little, if at all. In our tests on such compounds of Pb, Bi or Po, that gap was typically 20 to 30% narrower than HSE06's, which may itself be too wide."], "on_the_method": {"known_error": "Only two deep acceptors' levels were checked, which were 0.06 and 0.13 eV deeper than measured."}}, "run_times": {"this_property": ["Our DFT code, r²SCAN single point (24 atoms, 24 k-points): 58 s on 4 vCPUs (Intel Xeon).", "Our DFT code, HSE06 single point with band energies (24 atoms, 48 k-points, bands at 1 k-point): 7.2 min on 32 vCPUs (Intel Xeon).", "Our DFT code, r²SCAN single point with band energies (24 atoms, 48 k-points, bands at 4 k-points): 12 s on 16 vCPUs (AMD EPYC).", "Our DFT code, r²SCAN DFPT Γ-point phonons, permittivity and Born charges with their ground state (24 atoms, 63 k-points, 250-point k-mesh for the density and further k-points of its own for the field's response): 12 min on 16 vCPUs (AMD EPYC).", "pydefect, finite-size charge corrections, 10 runs: 2 to 4 s each on 4 vCPUs (AMD EPYC), summing to 30 s.", "Its runs, timed or not, include those on the perfect crystal, and the semilocal search for the defect's structures."]}}